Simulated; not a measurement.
{"material": "amorphous HfAl₂O₅", "defect": "Cd in place of Hf", "method": "These results are calculated by density functional theory, in the hybrid HSE06 unless a key names another functional. The film is modelled by 6 periodic cells, with no surface, which were chosen from 8 for a low energy and a wide gap. First the learned potential PET-MAD-S 1.6 quenched them from the melt at about 70 K/ps, with springs to keep hot anions from pairing. r²SCAN then aged each by keeping whichever of over 100 local disturbances lowered it, and r²SCAN+rVV10 relaxed it to zero stress. Plain r²SCAN then relaxed its atoms once more. Each site is a random Hf atom of a cell. The film only relaxes about the defect, and isn't melted or annealed with it, so an impurity that was there during growth may be bonded otherwise. Our plane-wave PAW DFT code relaxed each charge at fixed volume and spin, first in r²SCAN (500 eV) from distorted starts and from the neighbouring charges' structures, and then in HSE06 (450 eV) from the best of those, at the k-point (¼, ¼, ¼), with Γ too for the band edges. Spin–orbit coupling and zero-point motion are left out. Charged cells have Kumagai and Oba's correction, and vertical levels that of Gake et al., both in our own code, with the film's dielectric constants from perturbation theory in r²SCAN, at Γ in one to three of its cells.", "known_error": "In our tests, mostly on vacancies, H and main-group guests in oxides and nitrides, a site's thermodynamic level in HSE06 moved by 0.05 eV in VASP at the same structures (root mean square), by 0.2 in a cell four times as large, and by 0.2 with 60% more starts, which moved a mean of six sites by 0.1. Most hardly moved, and a few by 1 eV or more. Those starts moved HSE06's vertical levels by 0.4 eV, and formation energies in both HSE06 and r²SCAN by 0.2, apart from two sites in Si₃N₄. Where we compared them, HSE06's gaps of such cells lay from about 1.5 eV under measured ones (SiO₂ and AlN) to about 1 over (Nb₂O₅), so whether a level near an edge is in a real film's gap isn't settled.", "check_against_measurements": "In HSE06, eleven vertical levels in amorphous oxides were 0.9 eV from measured absorption, photoemission and detrapping energies (root mean square), which misses our bar of 0.6, though an absorption also has the attraction that these leave out. The error in a change was 1.2 eV, against 2.1 for predicting none. HSE06's thermodynamic levels in two silicate glasses failed against redox potentials in melts: under 80% of pairs were in order, and changes were worse than predicting none. A melt compensates each charge and these cells don't, and the errors follow the defect's charge, by about 1 eV for each unit.", "definitions": "A level is the Fermi level at which two relaxed charges are equal in energy, whatever barrier lies between them. A vertical level keeps the atoms of its first charge, and has no attraction between electron and hole. Each method's edges are its own highest filled and lowest empty levels of the same cell with nothing added. They can be tail states, and they and the film's own traps can lie on the miscoordinated atoms that a fast quench leaves. U is the level at which a charge gains an electron less that at which it loses one. It is given only at sites where every carrier is on or beside the defect, and the spin on the Cd changes in both steps with no bond between anions made or broken, so its mean needn't be the difference of the mean levels. A carrier counts as spread if under about half of it lies in a sphere of 15 atoms' volume. So small a cell can't hold a shallow, hydrogen-like state. A state with no unpaired electron is spin-restricted. Each method has its own state of each charge, which is the lowest that it found, except that one with a spread carrier has to be 0.7 eV lower to count, and one with a carrier trapped elsewhere 0.5 eV. Charges that weren't tried can be lower, as the film itself can trap further carriers. A bond is any contact within 0.45 Å of the covalent radii's sum that no third atom bridges at over 80°. Formation energies have the Fermi level at the method's own valence edge, and exchange atoms with hcp Cd and hcp Hf. They leave out what the glass itself gained, where undoing the defect shows a gain. If the Cd held all the change, its formal valence would be the charge plus 4. An atom's spin or share is that in its Voronoi cell.", "charges_tried": ["0", "−1", "−2"], "site": "3 of 6", "place_angstrom": [9.55, 1.03, 7.12], "bonds_of_the_Hf_that_was_there_in_r2scan": "O at 2.02, O at 2.11, O at 2.16, O at 2.17, O at 2.19, O at 2.29, O at 2.49, O at 2.56 Å", "the_host_cells_atoms_by_number_of_bonds_in_r2scan": {"Al": {"4": 9, "5": 15, "6": 4}, "Hf": {"6": 4, "7": 8, "8": 2}, "O": {"2": 1, "3": 47, "4": 22}}, "structure_before_relaxing_made_from_the_r2scan_host": {"lattice_angstrom": [[10.481, 0.263, -0.038], [0.264, 10.59, -0.136], [-0.039, -0.135, 10.837]], "positions_angstrom": {"Al1": [2.54, 3.18, 4.39], "Al2": [7.61, 3.88, 3.61], "Al3": [4.09, 4.8, 6.17], "Al4": [2.14, 8.14, 10.09], "Al5": [4.67, 5.15, 3.28], "Al6": [9.76, 1.92, 10.57], "Al7": [1.59, 0.49, 8.94], "Al8": [3.72, 10.26, 3.5], "Al9": [9.7, 6.68, 6.04], "Al10": [6.31, 9.16, 2.06], "Al11": [3.95, 3.42, 10.56], "Al12": [9.69, 4.06, 1.84], "Al13": [10.24, 7.91, 8.89], "Al14": [7.59, 6.3, 1.47], "Al15": [4.96, 1.39, 8.42], "Al16": [0.6, 8.87, 3.81], "Al17": [2.54, 2.82, 7.79], "Al18": [7.03, 5.8, 5.54], "Al19": [2.71, 5.88, 8.88], "Al20": [3.35, 7.82, 2.44], "Al21": [9.65, 8.5, 0.91], "Al22": [8.26, 8.24, 3.76], "Al23": [1.1, 8.61, 6.72], "Al24": [0.82, 0.79, 4.53], "Al25": [1.73, 5.48, 1.15], "Al26": [1.81, 6.0, 4.28], "Al27": [3.59, 10.35, 6.35], "Al28": [10.05, 3.88, 5.13], "Hf29": [7.59, 8.49, 7.12], "Hf30": [4.67, 6.72, 10.85], "Hf31": [1.92, 1.95, 1.38], "Hf32": [7.17, 3.52, 10.49], "Hf33": [4.58, 7.74, 7.24], "Hf34": [7.5, 0.05, 9.79], "Hf35": [8.48, 0.85, 2.29], "Hf36": [7.74, 6.49, 9.3], "Hf37": [5.11, 1.92, 2.23], "Hf38": [4.42, 10.18, 0.06], "Hf39": [10.28, 4.29, 8.42], "Hf40": [7.05, 3.12, 7.06], "Hf41": [6.4, 0.3, 5.38], "O42": [5.92, 7.19, 5.9], "O43": [7.96, 4.56, 1.71], "O44": [9.86, 8.2, 7.03], "O45": [2.31, 8.97, 3.36], "O46": [3.54, 5.99, 7.27], "O47": [9.78, 6.16, 9.02], "O48": [5.51, 3.45, 0.78], "O49": [1.46, 7.47, 8.39], "O50": [1.8, 4.37, 8.51], "O51": [10.19, 2.38, 1.48], "O52": [0.83, 7.2, 5.14], "O53": [5.82, 8.59, 0.39], "O54": [3.98, 3.45, 3.28], "O55": [5.61, 10.54, 9.31], "O56": [8.08, 6.46, 7.06], "O57": [5.83, 0.27, 1.38], "O58": [9.23, 0.88, 9.25], "O59": [10.29, 5.06, 6.48], "O60": [0.83, 10.07, 7.77], "O61": [8.57, 6.69, 4.64], "O62": [2.51, 3.87, 0.84], "O63": [0.13, 5.12, 1.5], "O64": [9.0, 2.91, 7.6], "O65": [8.76, 10.03, 0.68], "O66": [7.3, 4.57, 8.74], "O67": [1.02, 1.2, 10.51], "O68": [7.99, 1.82, 0.42], "O69": [9.35, 3.62, 10.21], "O70": [10.23, 0.31, 3.19], "O71": [5.78, 4.56, 6.37], "O72": [2.15, 6.3, 10.61], "O73": [7.14, 7.6, 2.54], "O74": [0.38, 8.28, 10.57], "O75": [5.58, 1.7, 6.75], "O76": [7.02, 2.29, 3.01], "O77": [7.91, 10.47, 7.52], "O78": [7.94, 1.5, 5.73], "O79": [4.77, 8.89, 3.0], "O80": [2.9, 8.75, 6.54], "O81": [3.98, 2.82, 8.86], "O82": [4.47, 6.33, 1.99], "O83": [0.94, 2.09, 8.15], "O84": [2.09, 6.49, 2.61], "O85": [7.81, 9.14, 5.25], "O86": [3.59, 5.64, 4.64], "O87": [0.47, 9.8, 5.34], "O88": [3.74, 1.65, 11.16], "O89": [6.23, 7.64, 8.49], "O90": [0.09, 1.95, 5.62], "O91": [8.02, 4.15, 5.43], "O92": [2.73, 9.84, 9.73], "O93": [4.16, 5.06, 9.86], "O94": [9.83, 8.37, 2.75], "O95": [8.5, 8.55, 9.11], "O96": [3.12, 0.86, 7.83], "O97": [5.28, 9.72, 6.41], "O98": [4.96, 0.77, 4.01], "O99": [6.61, 2.11, 9.07], "O100": [3.21, 0.46, 2.07], "O101": [6.57, 5.88, 0.04], "O102": [3.09, 3.32, 6.12], "O103": [1.64, 2.03, 3.42], "O104": [3.3, 8.44, 0.77], "O105": [1.22, 4.37, 4.44], "O106": [2.6, 0.41, 5.05], "O107": [7.59, 10.04, 3.11], "O108": [8.67, 7.14, 0.4], "O109": [3.78, 7.56, 9.22], "O110": [6.33, 5.11, 3.8], "O111": [9.38, 3.67, 3.52], "Cd112": [9.55, 1.03, 7.12]}}, "gap_in_hse06_ev": 5.73, "gap_in_r2scan_ev": 4.53, "levels": [{"charges": "0/−1", "above_valence_edge_in_hse06_ev": 1.94, "below_conduction_edge_in_hse06_ev": 3.79, "above_valence_edge_in_r2scan_ev": 0.96, "notes_on_hse06": ["Here the spin changes on the atoms beside the Cd, and hardly on the Cd itself."]}, {"charges": "−1/−2", "above_valence_edge_in_hse06_ev": 1.36, "below_conduction_edge_in_hse06_ev": 4.37, "above_valence_edge_in_r2scan_ev": 0.66, "notes_on_hse06": ["Here the spin changes on the atoms beside the Cd, and hardly on the Cd itself."]}, {"charges": "0/−2", "above_valence_edge_in_hse06_ev": 1.65, "below_conduction_edge_in_hse06_ev": 4.08, "above_valence_edge_in_r2scan_ev": 0.81}], "vertical_levels": [{"from_charge": "−1", "to_charge": "−2", "above_valence_edge_in_hse06_ev": 2.85, "below_conduction_edge_in_hse06_ev": 2.88}, {"from_charge": "−2", "to_charge": "−1", "above_valence_edge_in_hse06_ev": 0.16, "below_conduction_edge_in_hse06_ev": 5.57}], "states_in_hse06": [{"charge": "0", "unpaired_electrons": 0, "carriers": "on or beside the defect", "lowest_of_the_charges_tried_at_fermi_levels": "below 1.65 eV", "formation_energy_in_r2scan_ev": 10.0, "bonds_of_the_added_Cd": "O at 2.19, O at 2.24, O at 2.29, O at 2.31, O at 2.50, O at 2.52 Å", "new_bonds_between_anions": ["O78–O91 at 1.45 Å"], "other_minima": [{"uncorrected_energy_over_this_in_hse06_ev": 0.77, "unpaired_electrons": 0}, {"uncorrected_energy_over_this_in_hse06_ev": 1.19, "unpaired_electrons": 2}], "unpaired_electrons_tried_in_either_method": [0, 2], "starts": {"HSE06": 3, "r²SCAN": 20}, "largest_force_ev_per_angstrom": 0.025, "relaxed_positions_of_atoms_that_moved_over_0.15_angstrom": {"Al1": [2.7, 2.95, 4.43], "Al2": [7.51, 3.74, 3.6], "Al12": [9.7, 4.19, 2.06], "Al16": [0.72, 8.51, 3.88], "Al18": [6.94, 6.04, 5.53], "Al26": [1.95, 5.88, 4.24], "Al27": [3.41, 10.36, 6.38], "Al28": [10.45, 3.8, 5.07], "Hf40": [6.92, 3.24, 7.37], "Hf41": [6.25, 0.31, 5.46], "O42": [5.95, 7.42, 5.89], "O50": [1.81, 4.46, 8.36], "O51": [10.22, 2.63, 1.49], "O52": [0.82, 7.0, 4.99], "O59": [10.3, 5.01, 6.34], "O63": [0.09, 5.26, 1.62], "O64": [8.85, 3.11, 7.39], "O66": [7.14, 4.62, 8.88], "O67": [0.89, 1.06, 10.62], "O70": [10.1, 0.51, 3.15], "O71": [5.9, 4.72, 6.38], "O76": [6.97, 2.28, 2.79], "O77": [7.62, 10.44, 7.53], "O78": [7.91, 1.57, 5.21], "O83": [0.97, 2.19, 8.35], "O85": [7.85, 9.3, 5.26], "O87": [0.57, 9.63, 5.22], "O90": [0.35, 1.94, 5.59], "O91": [7.3, 2.89, 5.25], "O97": [5.1, 9.8, 6.38], "O105": [1.44, 4.24, 4.35], "O110": [6.42, 5.1, 3.93], "O111": [9.27, 3.93, 3.78]}}, {"charge": "−1", "unpaired_electrons": 1, "carriers": "on or beside the defect", "formation_energy_in_r2scan_ev": 10.96, "correction_included_in_hse06_ev": 0.22, "bonds_of_the_added_Cd": "O at 2.25, O at 2.26, O at 2.28, O at 2.31, O at 2.43, O at 2.48 Å", "atoms_with_most_spin": [{"atom": "O64", "spin": 0.8, "from_the_added_atom_angstrom": 2.3, "bonds": "Hf at 2.09, Hf at 2.15, Cd at 2.31 Å"}], "other_minima": [{"uncorrected_energy_over_this_in_hse06_ev": 0.32, "unpaired_electrons": 1}, {"uncorrected_energy_over_this_in_hse06_ev": 0.36, "unpaired_electrons": 1}, {"uncorrected_energy_over_this_in_hse06_ev": 0.48, "unpaired_electrons": 1}], "unpaired_electrons_tried_in_either_method": [1], "starts": {"HSE06": 4, "r²SCAN": 15}, "largest_force_ev_per_angstrom": 0.042, "relaxed_positions_of_atoms_that_moved_over_0.15_angstrom": {"Al2": [7.52, 3.39, 4.14], "Al16": [0.57, 9.04, 3.5], "Al23": [1.14, 8.48, 6.49], "Al27": [3.17, 10.28, 6.5], "Hf29": [7.7, 8.45, 6.96], "Hf34": [7.54, 0.03, 9.65], "Hf35": [8.42, 0.84, 2.14], "Hf40": [6.93, 3.16, 7.16], "Hf41": [6.16, 0.37, 5.56], "O43": [8.03, 4.59, 1.39], "O52": [0.89, 6.99, 5.3], "O58": [9.34, 0.72, 9.19], "O60": [1.35, 10.09, 7.41], "O61": [8.59, 6.85, 4.75], "O65": [8.77, 10.04, 0.53], "O69": [9.34, 3.51, 9.96], "O70": [10.25, 0.37, 3.05], "O75": [5.44, 1.76, 6.86], "O76": [7.02, 2.25, 2.8], "O77": [7.68, 10.47, 7.39], "O78": [7.38, 1.98, 5.34], "O80": [2.92, 8.52, 6.3], "O83": [1.02, 2.18, 8.24], "O85": [7.69, 9.31, 5.15], "O87": [0.44, 9.65, 5.13], "O89": [6.32, 7.76, 8.39], "O91": [8.14, 4.25, 5.67], "O97": [5.01, 9.79, 6.46], "O107": [7.69, 9.92, 2.89], "O110": [6.42, 4.88, 3.89], "O111": [9.2, 3.68, 3.59], "Cd112": [9.6, 0.78, 6.95]}}, {"charge": "−2", "unpaired_electrons": 0, "lowest_of_the_charges_tried_at_fermi_levels": "above 1.65 eV", "formation_energy_in_r2scan_ev": 11.62, "correction_included_in_hse06_ev": 0.69, "bonds_of_the_added_Cd": "O at 2.19, O at 2.25, O at 2.27, O at 2.29, O at 2.49 Å", "other_minima": [{"uncorrected_energy_over_this_in_hse06_ev": 0.27, "unpaired_electrons": 0}], "unpaired_electrons_tried_in_either_method": [0], "starts": {"HSE06": 3, "r²SCAN": 12}, "largest_force_ev_per_angstrom": 0.022, "relaxed_positions_of_atoms_that_moved_over_0.15_angstrom": {"Al2": [7.5, 3.42, 4.1], "Al16": [0.57, 9.02, 3.51], "Al23": [1.12, 8.51, 6.47], "Al27": [3.18, 10.28, 6.5], "Hf29": [7.7, 8.47, 6.96], "Hf35": [8.43, 0.85, 2.15], "Hf41": [6.16, 0.4, 5.55], "O43": [8.01, 4.6, 1.43], "O52": [0.88, 7.02, 5.27], "O58": [9.37, 0.69, 9.25], "O60": [1.35, 10.09, 7.42], "O61": [8.58, 6.89, 4.74], "O75": [5.5, 1.77, 6.87], "O76": [7.01, 2.26, 2.77], "O77": [7.69, 10.48, 7.41], "O78": [7.38, 1.99, 5.29], "O80": [2.91, 8.52, 6.31], "O85": [7.69, 9.33, 5.16], "O87": [0.44, 9.66, 5.13], "O89": [6.31, 7.76, 8.39], "O91": [8.13, 4.32, 5.57], "O97": [5.01, 9.79, 6.45], "O107": [7.68, 9.94, 2.9], "O110": [6.38, 4.89, 3.85], "O111": [9.21, 3.62, 3.57], "Cd112": [9.63, 0.89, 7.0]}}]}